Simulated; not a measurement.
{"formula": "TlCrHfSe4", "space_group": "P2/m", "property": "refractive index and optical absorption", "method": {"name": "r²SCAN+rVV10 by independent particles, moved to HSE06's gap, without excitons, local fields, phonons or spin–orbit coupling", "program": "dft", "known_error": "We have no test on magnets, and in our tests on 54 other crystals with direct gaps over 1.2 eV, it missed the refractive index measured below the gap by 3% on average."}, "notes": ["In a magnet one shift for all transitions is crude, and those within an ion's own shell, which colour many such crystals, are missing. If p, d or f levels of Tl form a band edge, spin–orbit coupling mixes them, which can brighten a weak or forbidden transition, though not one that parity forbids, and can shrink the spread between polarisations.", "Spin–orbit coupling, which is left out, narrows the band gap by an estimated 0.14 eV, and may move the onsets by as much.", "HSE06 can open a false gap in a magnetic chalcogenide, pnictide or intermetallic compound of V, Cr, Fe, Co or Ni that is really a metal, or make a real gap far too wide: in one of our tests three times the measured one.", "The onsets share the error of HSE06's gap. In our tests on 44 magnetic insulators of 3d metals, HSE06 missed the measured gap, mostly an edge of absorption, by 0.7 eV on average, and was usually too wide.", "The remaining notes are on the crystal's structure and ground state.", "Without a U, the gap in r²SCAN+rVV10 of a compound with moments on an open d shell can be several times too narrow.", "With spin–orbit coupling a gap in r²SCAN+rVV10 is usually too narrow, so it needn't be nearer the real one than the gap without.", "r²SCAN+rVV10 can choose the wrong magnetic order, or give one to a crystal that really has none."], "values": {"refractive_index_at_long_wavelengths": 3.01, "electronic_permittivity": 9.07, "refractive_index_at_589_nm": 3.42, "refractive_index_at_589_nm_by_polarisation": {"along b": 3.35, "at 32° from a": 3.28, "at 31° from c": 3.64}, "birefringence_at_long_wavelengths": 0.258, "birefringence_at_589_nm": 0.357, "abbe_number": null, "onset_of_direct_absorption_at_1_per_μm_eV": 1.39, "onset_above_band_gap_eV": 0.2, "onset_of_direct_absorption_at_10_per_μm_eV": 1.92, "direct_absorption_at_589_nm_per_μm": 20, "efficiency_of_an_ideal_solar_cell_0.5_μm_thick_by_direct_absorption_percent": 28.3}, "structure": {"cell": {"a": 6.386, "b": 3.762, "c": 7.9, "beta": 91.41}, "sites": [["Tl", "1a", 0, 0, 0], ["Cr", "1c", 0, 0, 0.5], ["Hf", "1h", 0.5, 0.5, 0.5], ["Se", "2m", 0.3337, 0, 0.693], ["Se", "2n", 0.1481, 0.5, 0.3166]], "relaxed_in": "r²SCAN+rVV10", "starting_structure": "a calculated one, made by putting other elements into a structure from the Materials Project or the Crystallography Open Database and relaxing it with the learned potential PET-OMat"}, "ground_state": {"method": "r²SCAN+rVV10", "program": "dft", "energy_above_hull_meV_per_atom": 17, "magnetic_order": "antiferromagnetic"}, "notes_on_the_results": {"notes": ["Every transition is moved up by 0.35 eV, which makes the least direct gap 1.19 eV, as in HSE06. That is also its band gap.", "The transition across r²SCAN+rVV10's least direct gap is weak: its Kane energy 2|p|²/m is 0.40 eV, as a mean over polarisations. The first transition at that point whose mean Kane energy is 1 eV or more lies 0.73 eV higher.", "Some polarisation reaches 1 per μm at 1.26 eV, and at 1.75 eV all of them do, a spread of 0.49 eV. The first polarisation lies at 25° from a and the last at 38° from c, 78° apart.", "Up to 8 eV, the mean ε₂, smoothed by 0.1 eV, has peaks of 9.9 at 3.8 eV and 8.7 at 5.1 eV.", "Light of 589 nm lies above the direct gap, so the index there is the real part of a complex one, which we haven't tested and which can change fast with the wavelength. The mean index doesn't rise from 656 nm to 486, where it is 3.77 and 3.18, so it has no Abbe number.", "Sunlight (AM1.5G) offers 40.4 mA/cm² above the band gap of 1.19 eV, of which a film 500 nm thick on a mirror, with no reflection at its front, absorbs 34.4. With only the radiative loss of a perfect absorber with that gap, a film's efficiency would be 28.3%."]}, "run_times": {"this_property": ["HSE06 single point with band energies, 2 runs (14 atoms, 24 k-points, bands at 5 k-points, spin-polarised): 99 s to 2.3 min each on 16 vCPUs (Intel Xeon).", "PBEsol+U single point, 6 runs (14 atoms, 8 k-points, spin-polarised): 15 to 35 s each on 4 vCPUs (Intel Xeon), summing to 2.8 min.", "PBEsol+U search for the lowest filling of the orbitals (14 atoms, 8 k-points, spin-polarised, light settings): 24 s on 4 vCPUs (Intel Xeon).", "r²SCAN+rVV10 single point with independent-particle optics (14 atoms, 100 k-points, 50-point k-mesh for the optics, 205 bands, k·p interpolation between the k-points, spin-polarised): 2.1 min on 16 vCPUs (Intel Xeon).", "r²SCAN+rVV10 single point with independent-particle optics (14 atoms, 100 k-points, 1 k-point for the optics, 42 empty bands, spin-polarised): 37 s on 16 vCPUs (AMD EPYC).", "Together these used 2.0 vCPU-hours."]}}